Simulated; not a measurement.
{"formula": "Pu2Ti2O5S2", "space_group": "I4/mmm", "property": "electric field gradients and quadrupole couplings", "method": {"name": "r²SCAN", "program": "dft", "known_error": "In our tests on 74 crystals, none a known magnet or with a U, 83 quadrupole couplings lay typically 10% from the measured ones, but small ones can be far off, and in four salts with nearly degenerate d orbitals Fe's Mössbauer splittings were mostly 1.6 to 3 times too large."}, "notes": ["The gradients are for atoms at rest. Vzz is the tensor's principal value of largest size. A coupling is the size of eQVzz/h, for the isotope's tabulated quadrupole moment Q (Stone, IAEA, INDC(NDS)-0833, 2021). A site's number counts its element's sites in the structure's order.", "Spin–orbit coupling is left out, which can move the gradients at and beside Pu. In our tests it moved some heavy elements' by next to nothing, and Bi's in Bi₂Se₃ by over half.", "The gradients are those of the magnetic state, whose order, uneven filling of the orbitals or slight distortion can give a site a gradient or an asymmetry that the structure's symmetry forbids. Where it makes a site's atoms differ, the largest is given. An NQR line leaves out the hyperfine field of that order, which would split it.", "The remaining notes are on the crystal's structure and ground state.", "A partly filled 5f shell has several states in r²SCAN, and a calculation can end in one that is up to 0.1 eV per atom above the lowest, with another gap and another ranking of the magnetic orders.", "r²SCAN puts the filled 5f levels of plutonium too high and the empty ones too low, which can close a gap, and then makes its magnetic order unreliable.", "Without a U, r²SCAN can turn an insulating oxide or halide with moments into a metal.", "r²SCAN can give a metal moments that are too large, or that the real one lacks, and can choose the wrong order."], "caution": "The crystal's structure or ground state is in some doubt; see the notes after the results.", "values": {"sites": {"Pu": {"Vzz_1e21_V_per_m2": null}, "Ti": {"Vzz_1e21_V_per_m2": 2.72, "asymmetry": 0.0, "Vzz_axis": "along c (towards a neighbouring O)", "isotope": "49Ti", "quadrupole_coupling_size_MHz": 16.2, "highest_NQR_line_MHz": 3.48}, "O1": {"Vzz_1e21_V_per_m2": 1.67, "asymmetry": 0.0, "isotope": "17O", "quadrupole_coupling_size_MHz": 1.03, "highest_NQR_line_MHz": 0.31}, "O2": {"Vzz_1e21_V_per_m2": 2.19, "asymmetry": 0.01, "isotope": "17O", "quadrupole_coupling_size_MHz": 1.36, "highest_NQR_line_MHz": 0.407}, "S": {"Vzz_1e21_V_per_m2": 0.46, "asymmetry": 0.0, "isotope": "33S", "quadrupole_coupling_size_MHz": 0.775, "highest_NQR_line_MHz": 0.388}}}, "structure": {"cell": {"a": 3.841, "c": 22.834}, "sites": [["Pu", "4e", 0, 0, 0.3347], ["Ti", "4e", 0, 0, 0.0787], ["O", "2a", 0, 0, 0], ["O", "8g", 0, 0.5, 0.0982], ["S", "4e", 0, 0, 0.2048]], "relaxed_in": "r²SCAN", "starting_structure": "a calculated one from the Open Quantum Materials Database"}, "ground_state": {"method": "r²SCAN", "program": "dft", "energy_above_hull_meV_per_atom": 0, "magnetic_order": "ferromagnetic", "kind_of_order_is_decided_in_this_method": false}, "notes_on_the_results": {"notes": ["In 10²¹ V/m², Vzz comes out as +34.2 (asymmetry 0.00) at Pu. That isn't given as a value, since the f shell may be partly filled, and this calculation can't be relied on for which of its orbitals are filled.", "At O1, O2 and S, a coarser mesh of k-points may change the gradient by up to a quarter, or by 0.04 × 10²¹ V/m² where it is small.", "The remaining notes are on the crystal's structure and ground state.", "The ground state's moments on plutonium are the spins alone, without the orbital moments that spin–orbit coupling brings. The real moments on plutonium, and their order, may be quite different, or they may vanish.", "The magnetic order is undecided, since the lowest states are too close to rank with confidence.", "Spin–orbit coupling takes the ground state's density of states at the Fermi level from 0.07 to 0.60 per eV per atom. So large a change may come from a sharp peak, and is then unreliable."]}, "run_times": {"this_property": ["r²SCAN single point with electric field gradients, 2 runs (11 atoms, spin-polarised): 32 s (1,152 k-points) and 36 s (675 k-points) on 16 vCPUs."]}}